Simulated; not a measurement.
{"series": "Crystals of Cr with 2 ligands bound by 5 C", "what_changes": "the ligands, or the crystal's form", "about": "These values are gathered from the members' own records, and the series may have further members that aren't given here. A pair of members is compared in the methods that have both. The methods disagree on it if two put it in opposite orders, each by more than any stated margin, and it's otherwise too close to tell if one is within that margin. Signs are counted likewise. A percentage is null where the mean size is within the margin. Agreement between methods doesn't show that they're right.", "quantities": [{"quantity": "the static energy of sublimation, in kJ/mol", "methods_and_checks": ["Plane-wave PAW DFT in VASP 6.6.1, at 520 eV, without spin–orbit coupling. rev-vdW-DF2 relaxed the crystal, with its cell and in its starting symmetry unless a mode at Γ proved clearly unstable, and the free molecule. r²SCAN-D4, r²SCAN+rVV10 and, in all but the dearest crystals, PBE0-D4 are single points on those structures. The compound is taken to stay this crystal and to evaporate whole: melting, other crystal forms, the loss of a ligand and decomposition weren't calculated, so a value doesn't show that it can be sublimed. In a check against measurements, rev-vdW-DF2 met our marks for enthalpies and temperatures, but missed our mark for changes between like compounds. They're mostly halides, carbonyls, cyclopentadienyls and β-diketonates, with no amide or alkoxide. Some vibrations, single points and gases' shapes were redone after its first scores. On 69 measured crystals the enthalpy's mean error was 13% in rev-vdW-DF2, 13% in r²SCAN-D4, 19% in r²SCAN+rVV10 and 11% in PBE0-D4, with biases of +8%, +3%, +17% and +3%. Part of that is the measurements', as two of one compound differ by 13% on average, in the 39 that have several. In rev-vdW-DF2 the change between 92 like pairs was off by 14 kJ/mol (81% of its mean size), with the right sign in 40 of the 53 changes of 10 kJ/mol or more. On 29, the kelvins at which a measured pressure is reached were off by 8%, 12%, 8% and 12%, in that order of methods, and the pressures by a mean 1.0, 1.6, 1.0 and 1.7 powers of ten. For the 16 metal-organics, hypothetical packings included, log10 of the calculated pressure over the measured one averaged +1.2, +1.9, +0.1 and +2.4, and 9 M(acac)3's entropies of sublimation were 12 to 20% too high, which r²SCAN+rVV10's high enthalpies offset. Hypothetical packings were off by 24% in 25 enthalpies and 15% in 6 temperatures, in rev-vdW-DF2. The worst temperature, ZrBr4's, was off by -44%."], "members": [{"member": "Cr(C5H4Me)2 (C5H4Me is Cc1cc[cH-]c1) in P2_1/c, COD 2009883", "rev-vdW-DF2": 93.7, "r²SCAN-D4": 85.3, "r²SCAN+rVV10": 98.5, "PBE0-D4": 82.6}, {"member": "Cr(C8H11)2 (C8H11 is CC1(C)C=C[CH-]C=C1) in P2_12_12_1, COD 8102168", "rev-vdW-DF2": 95.3, "r²SCAN-D4": 82.9, "r²SCAN+rVV10": 97.6, "PBE0-D4": 80.7}, {"member": "Cr(C10H9)2 (C10H9 is Cc1cc2cccc[c-]2c1) in P2_1/c, COD 4074300", "rev-vdW-DF2": 120.9, "r²SCAN-D4": 114.3, "r²SCAN+rVV10": 126.1, "PBE0-D4": 114.5}, {"member": "Cr(C10H9)2 (C10H9 is Cc1ccc2cccc[c-]12) in P2_1/c, COD 4074302", "rev-vdW-DF2": 124.3, "r²SCAN-D4": 114.5, "r²SCAN+rVV10": 129.8, "PBE0-D4": 115.2}, {"member": "Cr(C11H11)2 (C11H11 is Cc1ccc(C)[c-]2cccc12) in Cc, COD 4071919", "rev-vdW-DF2": 126.7, "r²SCAN-D4": 114.4, "r²SCAN+rVV10": 130.9}, {"member": "Cr(C12H13)2 (C12H13 is Cc1c(C)[c-](C)c2ccccc12) in P-1, COD 4071920", "note": "Free Cr(C12H13)2 has 1 mode under 15 cm⁻¹ in size. Unless it's only a group's turning, such a mode swings too far in the harmonic model, and each may overstate the pressure two to four times.", "rev-vdW-DF2": 129.8, "r²SCAN-D4": 117.3, "r²SCAN+rVV10": 134.0, "PBE0-D4": 112.9}, {"member": "Cr(C12H13)2 (C12H13 is Cc1cc2c(C)ccc(C)[c-]2c1) in P2_1/c, COD 4071921", "rev-vdW-DF2": 130.1, "r²SCAN-D4": 116.3, "r²SCAN+rVV10": 133.5, "PBE0-D4": 114.7}, {"member": "Cr(C13H15)2 (C13H15 is CC(C)(C)[c-]1ccc2ccccc21) in P2_1/c, COD 4115012", "rev-vdW-DF2": 143.4, "r²SCAN-D4": 130.7, "r²SCAN+rVV10": 149.4, "PBE0-D4": 125.9}, {"member": "Cr(C13H19)2 (C13H19 is C=C(C)[CH-]C1=CCC2CC1C2(C)C) in P2_12_12_1, COD 4080017", "rev-vdW-DF2": 134.4, "r²SCAN-D4": 114.4, "r²SCAN+rVV10": 137.4}, {"member": "Cr(C14H17)2 (C14H17 is Cc1cc2c(C)c(C)c(C)c(C)c2[cH-]1) in C2/c, COD 4071923", "rev-vdW-DF2": 156.0, "r²SCAN-D4": 137.5, "r²SCAN+rVV10": 162.3, "PBE0-D4": 130.9}, {"member": "Cr(C17H23)2 (C17H23 is CC(C)(C)c1c[c-](C(C)(C)C)c2ccccc12) in P2_1/c, COD 4115014", "rev-vdW-DF2": 155.6, "r²SCAN-D4": 139.7, "r²SCAN+rVV10": 163.3, "PBE0-D4": 136.5}], "agreement": {"margin": 2.0, "all methods": {"on_each_member's_sign": {"agree": 11, "disagree": 0}, "on_each_pair's_order": {"agree": 39, "disagree": 2, "too_close_to_tell": 14}}, "r²SCAN-D4 against rev-vdW-DF2": {"on_each_member's_sign": {"agree": 11, "disagree": 0}, "on_each_pair's_order": {"agree": 41, "disagree": 1, "too_close_to_tell": 13}, "mean_difference": -13.0, "mean_absolute_difference_as_percent_of_the_mean_size": 10.1, "mean_absolute_difference_in_changes_between_members_as_percent_of_their_mean_size": 20.0}, "r²SCAN+rVV10 against rev-vdW-DF2": {"on_each_member's_sign": {"agree": 11, "disagree": 0}, "on_each_pair's_order": {"agree": 51, "disagree": 0, "too_close_to_tell": 4}, "mean_difference": 4.78, "mean_absolute_difference_as_percent_of_the_mean_size": 3.7, "mean_absolute_difference_in_changes_between_members_as_percent_of_their_mean_size": 8.0}, "PBE0-D4 against rev-vdW-DF2": {"on_each_member's_sign": {"agree": 9, "disagree": 0}, "on_each_pair's_order": {"agree": 28, "disagree": 1, "too_close_to_tell": 7}, "mean_difference": -15.0, "mean_absolute_difference_as_percent_of_the_mean_size": 11.8, "mean_absolute_difference_in_changes_between_members_as_percent_of_their_mean_size": 24.9}}}, {"quantity": "the temperature at which the crystal's vapour pressure is 133 Pa, in K", "methods_and_checks": ["Plane-wave PAW DFT in VASP 6.6.1, at 520 eV, without spin–orbit coupling. rev-vdW-DF2 relaxed the crystal, with its cell and in its starting symmetry unless a mode at Γ proved clearly unstable, and the free molecule. r²SCAN-D4, r²SCAN+rVV10 and, in all but the dearest crystals, PBE0-D4 are single points on those structures. The compound is taken to stay this crystal and to evaporate whole: melting, other crystal forms, the loss of a ligand and decomposition weren't calculated, so a value doesn't show that it can be sublimed. Every method shares rev-vdW-DF2's harmonic vibrations. The crystal has no thermal expansion or disorder, which overstates the entropy of sublimation and the pressure. The gas is ideal, with one conformer and any mirror image. Above its melting point the real pressure is the liquid's, which is lower. In a check against measurements, rev-vdW-DF2 met our marks for enthalpies and temperatures, but missed our mark for changes between like compounds. They're mostly halides, carbonyls, cyclopentadienyls and β-diketonates, with no amide or alkoxide. Some vibrations, single points and gases' shapes were redone after its first scores. On 69 measured crystals the enthalpy's mean error was 13% in rev-vdW-DF2, 13% in r²SCAN-D4, 19% in r²SCAN+rVV10 and 11% in PBE0-D4, with biases of +8%, +3%, +17% and +3%. Part of that is the measurements', as two of one compound differ by 13% on average, in the 39 that have several. In rev-vdW-DF2 the change between 92 like pairs was off by 14 kJ/mol (81% of its mean size), with the right sign in 40 of the 53 changes of 10 kJ/mol or more. On 29, the kelvins at which a measured pressure is reached were off by 8%, 12%, 8% and 12%, in that order of methods, and the pressures by a mean 1.0, 1.6, 1.0 and 1.7 powers of ten. For the 16 metal-organics, hypothetical packings included, log10 of the calculated pressure over the measured one averaged +1.2, +1.9, +0.1 and +2.4, and 9 M(acac)3's entropies of sublimation were 12 to 20% too high, which r²SCAN+rVV10's high enthalpies offset. Hypothetical packings were off by 24% in 25 enthalpies and 15% in 6 temperatures, in rev-vdW-DF2. The worst temperature, ZrBr4's, was off by -44%."], "members": [{"member": "Cr(C5H4Me)2 (C5H4Me is Cc1cc[cH-]c1) in P2_1/c, COD 2009883", "rev-vdW-DF2": 343.0, "r²SCAN-D4": 311.0, "r²SCAN+rVV10": 362.0, "PBE0-D4": 300.0}, {"member": "Cr(C10H9)2 (C10H9 is Cc1cc2cccc[c-]2c1) in P2_1/c, COD 4074300", "rev-vdW-DF2": 413.0, "r²SCAN-D4": 389.0, "r²SCAN+rVV10": 432.0, "PBE0-D4": 390.0}, {"member": "Cr(C12H13)2 (C12H13 is Cc1c(C)[c-](C)c2ccccc12) in P-1, COD 4071920", "note": "Free Cr(C12H13)2 has 1 mode under 15 cm⁻¹ in size. Unless it's only a group's turning, such a mode swings too far in the harmonic model, and each may overstate the pressure two to four times.", "rev-vdW-DF2": 424.0, "r²SCAN-D4": 381.0, "r²SCAN+rVV10": 438.0, "PBE0-D4": 366.0}, {"member": "Cr(C13H15)2 (C13H15 is CC(C)(C)[c-]1ccc2ccccc21) in P2_1/c, COD 4115012", "rev-vdW-DF2": 470.0, "r²SCAN-D4": 427.0, "r²SCAN+rVV10": 491.0, "PBE0-D4": 410.0}], "agreement": {"margin": 5.0, "all methods": {"on_each_member's_sign": {"agree": 4, "disagree": 0}, "on_each_pair's_order": {"agree": 5, "disagree": 1}}, "r²SCAN-D4 against rev-vdW-DF2": {"on_each_member's_sign": {"agree": 4, "disagree": 0}, "on_each_pair's_order": {"agree": 5, "disagree": 1}, "mean_difference": -35.5, "mean_absolute_difference_as_percent_of_the_mean_size": 8.6, "mean_absolute_difference_in_changes_between_members_as_percent_of_their_mean_size": 17.3}, "r²SCAN+rVV10 against rev-vdW-DF2": {"on_each_member's_sign": {"agree": 4, "disagree": 0}, "on_each_pair's_order": {"agree": 6, "disagree": 0}, "mean_difference": 18.2, "mean_absolute_difference_as_percent_of_the_mean_size": 4.4, "mean_absolute_difference_in_changes_between_members_as_percent_of_their_mean_size": 5.4}, "PBE0-D4 against rev-vdW-DF2": {"on_each_member's_sign": {"agree": 4, "disagree": 0}, "on_each_pair's_order": {"agree": 5, "disagree": 1}, "mean_difference": -46.0, "mean_absolute_difference_as_percent_of_the_mean_size": 11.2, "mean_absolute_difference_in_changes_between_members_as_percent_of_their_mean_size": 32.1}}}]}